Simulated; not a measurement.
{"formula": "LiMn2Cr3O8", "space_group": "R3m", "property": "orbital make-up of the electronic states", "method": {"name": "r²SCAN+U (U = 1.7 eV on Mn and 1 eV on Cr), with Löwdin's projections of the states", "program": "our DFT code", "known_error": "In our tests on eleven compounds of Cr to Ni, VASP's U, which acts on other orbitals than our DFT code's, gave the d states 1 to 9 points more of the valence edge, in one made the lowest empty state another band's, and moved the d states' centre up by up to 0.4 eV and the anion's p down by up to 0.6 in the five where those were compared, while another choice of orbitals often changes a share by 10 to 60% of itself."}, "notes": ["Our DFT code projects the states on free atoms' orbitals, made orthogonal by Löwdin's method, and our own script averages over energy, so counts and shares are approximate.", "A shell's centre is the mean energy of the middle 80% of its filled states, over all its element's atoms, and its marks are the means around their 10% and 90% points. Its count includes its share of the bonds, so a formally empty shell has one too.", "What a shell has below the lowest energy that is counted, as in the 2s bands of N, O and F, is left out, so its count can be short.", "Energies are from the valence-band top, and states are counted down to −12 eV. A shell may have gaps between its marks, so its centre is a mean and needn't be a level. Weight in a distant band can pull a mark far out, and the centre too.", "The U lowers the filled states of the shell that it acts on and raises the empty ones, so these figures depend on its size.", "The shares of the highest filled and the lowest empty state are means over any states that are degenerate with them. Those within 0.3 eV can differ, since a flatter band nearby can outweigh that state.", "The rest of the states lies in shells that aren't named, such as most elements' outer s, or in no orbital, as between the atoms. Most metals' empty p shells aren't projected on, so their neighbours' counts and shares take in part of that weight.", "The remaining notes are on the crystal's structure and ground state.", "In our tests on oxides, the gap in r²SCAN with a U missed measured ones by 0.5 eV on average, and was about as often too wide as too narrow.", "r²SCAN+U can choose the wrong magnetic order, or give one to a crystal that really has none."], "values": {"filled_shells": {"Mn 3d": {"electrons_per_atom": 5.0, "centre_eV": -3.49, "lower_mark_eV": -6.3, "upper_mark_eV": -0.8}, "Cr 3d": {"electrons_per_atom": 4.1, "centre_eV": -2.28, "lower_mark_eV": -5.5, "upper_mark_eV": -0.3}, "O 2p": {"electrons_per_atom": 5.0, "centre_eV": -3.84, "lower_mark_eV": -5.8, "upper_mark_eV": -1.6}}, "shares_within_0.3_eV_of_the_valence_band_top_percent": {"Cr 3d": 60, "O 2p": 34, "Mn 3d": 1, "the rest": 4}, "shares_within_0.3_eV_of_the_conduction_band_bottom_percent": {"Mn 3d": 49, "O 2p": 36, "Cr 3d": 4, "the rest": 11}, "shares_of_the_highest_filled_state_percent": {"Cr 3d": 58, "O 2p": 38, "Mn 3d": 1, "the rest": 3}, "shares_of_the_lowest_empty_state_percent": {"Mn 3d": 49, "O 2p": 32, "Cr 3d": 5, "the rest": 14}, "other_spins_edge_below_the_valence_band_top_eV": 0.28, "other_spins_edge_above_the_conduction_band_bottom_eV": 0.93, "top_and_bottom_have_opposite_spins": false}, "structure": {"cell": {"a": 5.925, "c": 14.341}, "sites": [["Li", "3a", 0, 0, 0], ["Mn", "3a", 0, 0, 0.2558], ["Mn", "3a", 0, 0, 0.6314], ["Cr", "9b", 0.1684, 0.8316, 0.4628], ["O", "3a", 0, 0, 0.3944], ["O", "3a", 0, 0, 0.866], ["O", "9b", 0.1462, 0.8538, 0.7135], ["O", "9b", 0.1877, 0.8123, 0.2116]], "relaxed_in": "r²SCAN+U (U = 1.7 eV on Mn and 1 eV on Cr)", "starting_structure": "a calculated one from the Alexandria database"}, "ground_state": {"method": "r²SCAN+U", "program": "our DFT code", "energy_above_hull_meV_per_atom": 7, "magnetic_order": "ferrimagnetic"}, "run_times": {"this_property": ["Our DFT code, r²SCAN+U single point with density of states (14 atoms, 5×5×5 k-mesh, 12×12×12 k-mesh for the density of states, spin-polarised): 44 s on 16 vCPUs (AMD EPYC)."]}}